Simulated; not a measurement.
{"formula": "Ca2CuO2Cl2", "space_group": "I4/mmm", "property": "magnetic ground state among collinear orders", "method": {"name": "r²SCAN+U (U = 3 eV on Cu)", "program": "dft", "known_error": "It can choose the wrong order, or give one to a crystal that really has none, and on three antiferromagnets of divalent Cu in our tests, r²SCAN with a U made the strongest coupling 1.3 to 1.9 times the measured one. Its competing phases and elements may have used one too. Put on one zero, their energies agreed within 0.13 meV per atom in nine of ten, but about one magnetic run in fifty ended in another state."}, "notes": ["The moments are spins alone, and a site's is that within a sphere whose radius is about 0.4 of its atom's shortest bond.", "In our tests on ten oxides and oxychlorides of divalent Cu, the gap in r²SCAN with a U missed measured ones by 0.4 eV on average, and was from 1.0 too narrow to 0.4 too wide."], "caution": "Some of these results are doubtful; see the notes after them.", "structure": {"cell": {"a": 3.856, "c": 15.171}, "sites": [["Ca", "4e", 0, 0, 0.3974], ["Cu", "2a", 0, 0, 0], ["O", "4c", 0, 0.5, 0], ["Cl", "4e", 0, 0, 0.1809]], "relaxed_in": "r²SCAN+U (U = 3 eV on Cu)", "starting_structure": "a measured one from the Crystallography Open Database"}, "values": {"magnetic_order": "antiferromagnetic", "kind_of_order_is_decided_in_this_method": true, "net_moment_μB_per_formula_unit": 0.0, "site_moments_μB": {"Cu": [0.59, -0.59]}, "list_of_orders": [{"order": "the ground state's order (spins opposed in all of the Cu–Cu pairs at 3.86 Å and half at 8.05 Å)", "energy_meV_per_magnetic_atom": -179}, {"order": "spins opposed in half of the Cu–Cu pairs at 3.86 Å and half at 8.05 Å", "energy_meV_per_magnetic_atom": -80}, {"order": "spins opposed in none of the Cu–Cu pairs at 3.86 Å and all at 8.05 Å", "energy_meV_per_magnetic_atom": 0.0}, {"order": "parallel spins", "energy_meV_per_magnetic_atom": 0}]}, "measured": ["The measured magnetic order is antiferromagnetic, k = (1/2, 1/2, 1/2), by neutron diffraction, on a single crystal (Lebert et al., arXiv:1610.08383, 2016).", "A real order can be non-collinear, or repeat over a longer distance than any of the few arrangements that are calculated."], "ground_state": {"method": "r²SCAN+U", "program": "dft", "energy_above_hull_meV_per_atom": 0}, "notes_on_the_results": {"notes": ["By their coarse meshes of k-points, the list's energies can be several meV off.", "Spins are opposed in all of the Cu–Cu pairs at 3.86 Å and in none at 5.45 Å. The spins form alternating (110) layers, 2.7 Å apart. The pairs that O bridges at over 140° are Cu–O–Cu at 3.86 Å (180°), all opposed.", "This is the lowest state found from five collinear starts. The list's distances and energies, per Cu, are from rougher runs with fewer k-points, on the structure relaxed from parallel spins. With the two compared states relaxed and with the full k-points, this state lies 182 meV per Cu below parallel spins. The list leaves out the state without moments, which lies at +58. In the list, the states at 0.0 and 0 are metals.", "The electrons with a U may settle in several states, and this is the lowest that a search found in this cell."]}}